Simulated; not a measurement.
{"formula": "CaMg2Al2N4", "space_group": "Cm", "property": "dielectric response", "method": {"name": "r²SCAN perturbation theory, at 0 K", "program": "dft", "known_error": "In our tests against measurements, in r²SCAN, electronic permittivities of main-group and closed-shell compounds were typically 4% too high (65 crystals), and static ones under 20 were 4% off (85, mostly measured at room temperature)."}, "notes": ["The indices and the reflectance, at normal incidence, hold well below the gap and above the vibrations, and the polarisability is by Clausius and Mossotti's relation. A single permittivity is a mean over directions, and the single index and the reflectance follow from the mean electronic permittivity. The principal indices are listed lowest first, and the birefringence is their spread.", "Tensors have x along a and y in the plane of a and b, and a Born tensor is that of the atom at its site's listed position, with a row for each direction of the field. An element's sites are numbered in the structure's order.", "The listed frequencies are harmonic, at Γ and transverse, with each degenerate set given once. Stability away from Γ wasn't calculated.", "The static permittivity is for a cell that keeps its shape, so it leaves out any part from a piezoelectric strain.", "The remaining notes are on the crystal's structure and ground state.", "The gap in r²SCAN is typically 20 to 30% too narrow, by our tests."], "caution": "The crystal's structure or ground state is in some doubt; see the notes after the results.", "structure": {"cell": {"a": 11.291, "b": 3.264, "c": 8.027, "beta": 133.36}, "sites": [["Ca", "2a", 0, 0, 0], ["Mg", "2a", 0.1978, 0, 0.8375], ["Mg", "2a", 0.6685, 0, 0.4817], ["Al", "2a", 0.412, 0, 0.6134], ["Al", "2a", 0.8458, 0, 0.2077], ["N", "2a", 0.2853, 0, 0.6865], ["N", "2a", 0.4304, 0, 0.1884], ["N", "2a", 0.6258, 0, 0.9077], ["N", "2a", 0.8577, 0, 0.4523]], "relaxed_in": "r²SCAN", "starting_structure": "a calculated one, made by putting other elements into a structure from the Materials Project or the Crystallography Open Database and relaxing it with the learned potential PET-OMat"}, "values": {"static_permittivity": 15.0, "electronic_permittivity": 4.76, "ionic_permittivity": 10.3, "refractive_index": 2.18, "principal_refractive_indices": [2.162, 2.169, 2.216], "birefringence": 0.054, "reflectance_below_the_gap": 0.138, "electronic_polarisability_Å3_per_formula_unit": 14.3, "static_permittivity_tensor": [[17.2, 0, 3.3], [0, 14.5, 0], [3.3, 0, 13.4]], "electronic_permittivity_tensor": [[4.82, 0, 0.1], [0, 4.68, 0], [0.1, 0, 4.8]], "born_charges_e": [{"site": "Ca", "mean": 2.51, "tensor": [[2.54, 0, -0.1], [0, 2.58, 0], [-0.12, 0, 2.41]]}, {"site": "Mg1", "mean": 1.77, "tensor": [[1.88, 0, 0.06], [0, 1.59, 0], [0.12, 0, 1.83]]}, {"site": "Mg2", "mean": 1.72, "tensor": [[1.89, 0, 0.18], [0, 1.67, 0], [0.2, 0, 1.6]]}, {"site": "Al1", "mean": 2.36, "tensor": [[2.33, 0, -0.07], [0, 2.53, 0], [-0.02, 0, 2.22]]}, {"site": "Al2", "mean": 2.49, "tensor": [[2.11, 0, 0.02], [0, 2.62, 0], [-0.01, 0, 2.74]]}, {"site": "N1", "mean": -2.64, "tensor": [[-2.92, 0, 0.19], [0, -2.59, 0], [0.05, 0, -2.42]]}, {"site": "N2", "mean": -2.72, "tensor": [[-2.56, 0, -0.02], [0, -3.09, 0], [-0.11, 0, -2.5]]}, {"site": "N3", "mean": -2.75, "tensor": [[-2.68, 0, -0.59], [0, -2.46, 0], [-0.57, 0, -3.11]]}, {"site": "N4", "mean": -2.73, "tensor": [[-2.58, 0, 0.33], [0, -2.83, 0], [0.46, 0, -2.76]]}], "infrared_active_frequencies_cm-1": [124, 133, 203, 225, 242, 267, 322, 325, 339, 348, 403, 446, 494, 502, 525, 541, 555, 562, 572, 644, 653, 714, 720, 795], "permittivity_that_each_adds": [2.79, 1.92, 0.63, 0.18, 0.0, 0.9, 0.0, 0.24, 0.0, 0.37, 0.1, 0.08, 0.04, 0.2, 0.62, 0.05, 0.36, 0.41, 0.26, 0.34, 0.27, 0.37, 0.12, 0.01], "other_optical_frequencies_cm-1": [], "highest_polar_longitudinal_frequency_cm-1": 836}, "ground_state": {"method": "r²SCAN", "program": "dft", "energy_above_hull_meV_per_atom": 8, "magnetic_order": "none"}, "notes_on_the_results": {"notes": ["Of the 10.3 that the ions add to the mean permittivity, 2.79 comes from the vibration at 124 cm⁻¹ (kinetic energy 49% N, 26% Ca, 13% Mg and 11% Al), 1.92 from that at 133 cm⁻¹ (79% Ca) and 0.90 from that at 267 cm⁻¹ (54% Mg, 19% N, 14% Ca and 13% Al). The polar vibrations' mean frequency, weighted by what each adds and taken over inverse squares, is 174 cm⁻¹.", "The lowest optical vibration's kinetic energy is 49% N, 26% Ca, 13% Mg and 11% Al, and the highest one's 89% N.", "The remaining notes are on the crystal's structure and ground state.", "The crystal lies 8 meV per atom above another structure of this formula, one from our own calculations in space group P4/m."]}, "run_times": {"this_property": ["r²SCAN DFPT Γ-point phonons, permittivity and Born charges with their ground state (9 atoms, 160 k-points, further k-points of its own for the field's response): 23 s on 16 vCPUs (AMD EPYC)."]}}